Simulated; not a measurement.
{"formula": "Y4ScAg", "space_group": "P4/mmm", "property": "relaxed structure and formation energy", "method": {"name": "r²SCAN", "program": "dft", "known_error": "On alloys and other crystals with few anions or none in our tests, it missed measured formation enthalpies by 0.05 eV per atom and volumes by 1.5% on average. Its competing phases and elements may have used any of our builds. Put on one zero, their energies agreed within 0.13 meV per atom in nine of ten, but about one magnetic run in fifty ended in another state."}, "notes": ["A learned potential took the relaxation's first steps, and DFT finished it. No distortion of lower symmetry was looked for, except any that an order of spins or orbitals brings, so the crystal may be unstable against one.", "The hull is built from a list of measured and predicted phases of these elements, in the same method. Most of those were relaxed by a learned potential and then loosely by DFT, which in a few left the potential's cell as it was.", "In our tests the cohesive energies of 22 transition metals missed by 0.4 eV per atom on average, and a compound carries its elements' errors in proportion.", "The states at the Fermi level are averaged over about 0.1 eV.", "A label such as Y1 counts that element's sites, in the structure's order.", "The formation energy is relative to hcp Y (ferromagnetic in r²SCAN, unlike the real metal; the moments lower that metal by about 40 meV per Y atom), hcp Sc (ferromagnetic in r²SCAN, unlike the real metal; the moments lower that metal by about 40 meV per Sc atom) and fcc Ag.", "Our list of phases has no other structure of this formula, so none was compared.", "r²SCAN can give a metal moments that are too large, or that the real one lacks, and can choose the wrong order."], "structure": {"cell": {"a": 3.637, "c": 13.104}, "sites": [["Y", "2g", 0, 0, 0.3614], ["Y", "2h", 0.5, 0.5, 0.1737], ["Sc", "1a", 0, 0, 0], ["Ag", "1d", 0.5, 0.5, 0.5]], "relaxed_in": "r²SCAN", "before_relaxation": {"source": "a calculated one from the Alexandria database", "space_group": "P4/mmm", "cell": {"a": 3.532, "c": 13.687}, "sites": [["Y", "2g", 0, 0, 0.359], ["Y", "2h", 0.5, 0.5, 0.1686], ["Sc", "1a", 0, 0, 0], ["Ag", "1d", 0.5, 0.5, 0.5]]}}, "values": {"formation_energy_eV_per_atom": -0.055, "energy_above_hull_meV_per_atom": 55, "cohesive_energy_eV_per_atom": 3.95, "band_gap_eV": 0.0, "states_at_fermi_level_per_eV_per_atom": 0.99, "unenhanced_sommerfeld_coefficient_mJ_per_K2_per_mol_of_atoms": 2.34, "density_g_per_cm3": 4.87, "volume_Å3_per_atom": 28.9, "magnetic_order": "ferrimagnetic", "kind_of_order_is_decided_in_this_method": true, "net_moment_μB_per_formula_unit": 0.71, "dimensions_of_bonding": 3, "is_polar": false, "nearest_neighbours_Å": {"Y–Ag": 3.15, "Y–Sc": 3.44}, "neighbours": {"Y1": "4 Ag at 3.15 Å and 9 Y (4 at 3.56, 1 at 3.63 and 4 at 3.64 Å)", "Y2": "4 Sc at 3.44 Å and 8 Y (4 at 3.56 and 4 at 3.64 Å) [cuboctahedron]", "Sc": "8 Y at 3.44 Å and 4 Sc at 3.64 Å [cuboctahedron]", "Ag": "8 Y at 3.15 Å and 4 Ag at 3.64 Å"}, "lowest_mixture_of_other_formulas": [{"formula": "Y2Ag", "space_group": "Pnma", "share_of_atoms": 0.5, "formation_energy_eV_per_atom": -0.221, "structure_is_by_analogy": true}, {"formula": "Y", "share_of_atoms": 0.333}, {"formula": "Sc", "share_of_atoms": 0.167}], "energy_above_that_mixture_meV_per_atom": 55}, "run_times": {"relaxation_and_ground_state": ["The learned potential PET-MAD, first guess at the structure, which DFT may not use (6 atoms): 16 s on 4 vCPUs (AMD EPYC).", "r²SCAN single point, 9 runs: from 8 s (6 atoms, 196 k-points, light settings) to 32 s (6 atoms, 512 k-points, spin-polarised) on 4 vCPUs (AMD EPYC), summing to 3.0 min.", "r²SCAN single point, 3 runs (12 atoms, 128 k-points, spin-polarised, light settings): 14 to 25 s each on 16 vCPUs (AMD EPYC), summing to 56 s.", "r²SCAN relaxation (6 atoms, 256 k-points, spin-polarised, 5 steps): 18 s on 16 vCPUs (AMD EPYC).", "r²SCAN single point, 4 runs (12 atoms, 100 k-points, spin-polarised, light settings): 33 to 39 s each on 4 vCPUs (AMD EPYC), summing to 2.4 min.", "r²SCAN single point with band energies (6 atoms, 512 k-points, bands at 141 k-points, spin-polarised): 15 s on 16 vCPUs (AMD EPYC).", "Together these used 46 vCPU-minutes."]}}